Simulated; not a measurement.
{"formula": "NbSn5", "space_group": "Pmma", "property": "plasma frequency and Fermi velocity", "method": {"name": "r²SCAN", "program": "The DFT code and BoltzTraP2 26.3.1", "known_error": "In our tests on 28 metals, its plasma frequencies missed the measured ones by 13% in the median and were mostly too high, most of all in the magnets Fe and FeSn, at 1.7 and 2.6 times the measured."}, "notes": ["BoltzTraP2 interpolated the bands from 828 irreducible k-points. The sums over the Fermi surface are at 300 K, without spin–orbit coupling. The plasma frequency is Drude's, unscreened. All electrons are taken to have one mean free path λ, which isn't calculated. Correlations that make electrons heavier are left out.", "The remaining notes are on the crystal's structure and ground state.", "r²SCAN puts grey tin, the reference for Sn, about 0.1 eV per atom too far below white tin, the metal (against the real difference in Mehl et al., arXiv:2010.07168). So a metal's formation energy can be about 0.1 eV too high for each Sn atom, as our fit to measured intermetallics also finds, with a wide scatter. That changes its energy above the hull only where elemental Sn is a competing phase."], "structure": {"cell": {"a": 8.746, "b": 3.948, "c": 8.61}, "sites": [["Nb", "2e", 0.25, 0, 0.2028], ["Sn", "2a", 0, 0, 0], ["Sn", "2e", 0.25, 0, 0.5424], ["Sn", "2f", 0.25, 0.5, 0.9397], ["Sn", "4j", 0.0182, 0.5, 0.3163]], "relaxed_in": "r²SCAN", "starting_structure": "a calculated one from the Alexandria database"}, "values": {"plasma_frequency_eV": 3.06, "rms_fermi_velocity_1e5_m_per_s": 4.55, "resistivity_times_mean_free_path_1e-16_ohm_m2": 26.1, "lowest_plasma_frequency_eV": 2.9, "highest_plasma_frequency_eV": 3.33, "resistivity_times_mean_free_path_along_best_axis_1e-16_ohm_m2": 21.3, "resistivity_times_mean_free_path_along_worst_axis_1e-16_ohm_m2": 29.5}, "ground_state": {"method": "r²SCAN", "program": "dft", "energy_above_hull_meV_per_atom": 146, "magnetic_order": "none"}, "notes_on_the_results": {"notes": ["The plasma frequency is 3.33 eV along b, 2.91 along a and 2.90 along c, with a root mean square of 3.06. On their own k-mesh, these sums have 0.43 states per eV and atom at the Fermi level.", "The resistivity times λ is 21.3 × 10⁻¹⁶ Ω m² along b, 29.3 along c and 29.5 along a, with a harmonic mean of 26.1.", "The remaining notes are on the crystal's structure and ground state.", "Started from a learned potential's guess instead, DFT relaxes the crystal into another form, with space group Pmma and 24.84 Å³ per atom, which is 11 meV per atom lower, and which the energy above the hull doesn't count."]}, "run_times": {"this_property": ["r²SCAN single point with band energies, 7 runs (12 atoms, 160 k-points): from 12 s (bands at 61 k-points) to 99 s (bands at 828 k-points) on 16 vCPUs (Intel Xeon), summing to 4.4 min.", "BoltzTraP2, band interpolation and Boltzmann transport, 4 runs (12 atoms): from 3 s (9 bands, 61 irreducible k-points) to 6 s (10 bands, 828 irreducible k-points) on 4 vCPUs (AMD EPYC), summing to 16 s.", "Together these used 72 vCPU-minutes."]}}